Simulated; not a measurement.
{"formula": "Mn2P2S7", "space_group": "C2", "property": "magnetic ordering temperature, exchange couplings and magnons", "method": {"name": "r²SCAN linear response, with a classical Monte Carlo", "program": "The DFT code and UppASD 6.0.2", "known_error": "On insulators it came within a fifth of the measured ordering temperature for 10 of 16 in our first test, but within a quarter for only 3 of 11 in a second, where it gave 0.5 to 5 times the measured one."}, "notes": ["The spins are turned slightly, with all the electrons free to relax, and the energy is mapped on E = −Σ J e·e over pairs of unit vectors, so a positive J favours parallel spins.", "The response is on a k-mesh of 36 points, with 232 empty bands and a smearing of 0.05 eV.", "The Curie–Weiss temperature is much rougher than an ordering temperature, and can have the wrong sign where couplings compete.", "A coupling's neighbours are the number of such pairs that an atom of its first site has, on average.", "With the same couplings, quantum spins S would have mean-field and Curie–Weiss temperatures (S + 1)/S times as large as these classical ones.", "For Cr, Mn, Fe and Ni, r²SCAN's couplings are about 1.1 to 1.7 times too strong (judging by Alaei et al., arXiv:2504.15764). Classical spins order too low, which partly hides that in the temperature.", "The remaining notes are on the crystal's structure and ground state.", "r²SCAN can choose the wrong magnetic order, or give one to a crystal that really has none."], "caution": "Some of these results are doubtful; see the notes after them.", "values": {"neel_temperature_K": 69, "mean_field_temperature_K": 161, "curie_weiss_temperature_K": -191, "model_keeps_the_order": true, "magnon_bandwidth_meV": null, "mean_spins_with_what_they_induce_μB": {"Mn": 4.94}, "chief_couplings": [{"pair": "Mn–Mn", "distance_Å": 4.21, "neighbours": 2, "spins": "opposed", "J_meV": -16.9}, {"pair": "Mn–Mn", "distance_Å": 4.25, "neighbours": 1, "spins": "parallel", "J_meV": -1.8}, {"pair": "Mn–Mn", "distance_Å": 5.81, "neighbours": 2, "spins": "parallel", "J_meV": -0.34}, {"pair": "Mn–Mn", "distance_Å": 6.09, "neighbours": 4, "spins": "opposed", "J_meV": -2.6}, {"pair": "Mn–Mn", "distance_Å": 9.04, "neighbours": 2, "spins": "parallel", "J_meV": -0.38}, {"pair": "Mn–Mn", "distance_Å": 9.04, "neighbours": 2, "spins": "parallel", "J_meV": -0.18}]}, "structure": {"cell": {"a": 10.71, "b": 5.809, "c": 8.414, "beta": 106.9}, "sites": [["Mn", "4c", 0.1974, 0, 0.6495], ["P", "4c", 0.0842, 0.97, 0.2063], ["S", "2a", 0, 0.1929, 0], ["S", "4c", 0.0414, 0.7604, 0.7294], ["S", "4c", 0.1407, 0.2232, 0.3898], ["S", "4c", 0.2306, 0.8027, 0.1524]], "relaxed_in": "r²SCAN", "starting_structure": "a calculated one from the Open Quantum Materials Database"}, "ground_state": {"method": "r²SCAN", "program": "dft", "energy_above_hull_meV_per_atom": 54, "magnetic_order": "antiferromagnetic"}, "notes_on_the_results": {"notes": ["In this calculation it is an insulator.", "All of one atom's couplings add up to: Mn +41.4 meV. In such a sum each counts as positive where it favours this order. The model fades them out between 7 and 14 Å, and each sum is of the faded ones, though the chief couplings are given whole. In the model, parallel spins lie 45 meV per spin above this order, with the structure held.", "Cooled in UppASD, the model ends in another collinear order, 0.14 meV per spin below this order. That gain is only 0.7% of the cooled state's energy. In that state the Mn–Mn pairs at 9.04 Å that are parallel in this order have a mean cosine of −1.00, and the Mn–Mn pairs at 10.51 Å that are opposed in this order have a mean cosine of +1.00. It differs only in how its layers are stacked, so it counts as the same.", "In one direction its order has next to no stiffness, since its layers or chains are hardly coupled or since couplings cancel, and a lone layer or chain of such spins never quite orders. So the Monte Carlo's figure is only an estimate: the temperature at which the order spreads across the finite sample that was simulated, or across one of its layers. Whether and where the real crystal orders would depend on its anisotropy and on quantum fluctuations, which are left out.", "Since this order isn't stable in the model, it has no magnons.", "The remaining notes are on the crystal's structure and ground state.", "Without a U, the gap in r²SCAN of a compound with moments on an open d shell can be several times too narrow."]}, "run_times": {"this_property": ["r²SCAN single point (22 atoms, 36 k-points, spin-polarised, light settings): 7 s on 16 vCPUs (AMD EPYC).", "r²SCAN single point with exchange couplings (22 atoms, 36 k-points, spin-polarised): 3.4 min on 16 vCPUs (AMD EPYC).", "UppASD, classical Heisenberg Monte Carlo temperature scan with the model's ground state (4 spins and 172 couplings per cell, supercells of some thousands of spins): 51 s on 16 vCPUs (AMD EPYC).", "Together these used 70 vCPU-minutes."]}}